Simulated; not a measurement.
{"series": "elimination from an adsorbed fragment, as the face changes (reaction: Si₂H₅* + H* → SiH₂* + SiH₄(g); crystal: Ge; cover of the other sites: H)", "what_changes": "the face", "about": "These values are gathered from the members' own records, and the series may have further members that aren't given here. A pair of members is compared in the methods that have both. The methods disagree on it if two put it in opposite orders, each by more than any stated margin, and it's otherwise too close to tell if one is within that margin. Signs are counted likewise. A percentage is null where the mean size is within the margin. Agreement between methods doesn't show that they're right.", "quantities": [{"quantity": "the barrier from the lowest earlier minimum on the surface to the saddle, in eV", "methods_and_checks": [{"for": ["(001)-2×1, at the two atoms of one dimer (Ge–Si₂H₅ and Ge–H)"], "about": "Plane-wave PAW DFT on slabs in the DFT code, with no zero-point terms. A learned potential proposed the structures, r²SCAN+rVV10 converged them, and any other method is a single point on those. This sort of step hasn't been checked against measurements. Where 17 of our saddles' energies from the gas were set against experiments, mostly for small molecules on silicon and metals, r²SCAN+rVV10 was off by 0.38 eV on average (70% of their mean size), and too low in 16. On the same structures the error was 0.30 eV (55%) in rev-vdW-DF2, 0.28 eV (51%) in RPBE. RPBE has no dispersion term, so can put a state that dispersion binds, as it does a large adsorbed molecule, far too high. The methods' agreement is therefore also counted without it. A value “on a cluster” is a hybrid's on the slab, corrected to the named method on a cluster that is cut from it, and so isn't independent of that hybrid's."}, {"for": ["(110), at two bonded surface atoms (Ge–Si₂H₅ and Ge–H)"], "about": "Plane-wave PAW DFT on slabs in the DFT code, with no zero-point terms. A learned potential proposed the structures, r²SCAN+rVV10 converged them, and any other method is a single point on those. This sort of step hasn't been checked against measurements. Where 17 of our saddles' energies from the gas were set against experiments, mostly for small molecules on silicon and metals, r²SCAN+rVV10 was off by 0.38 eV on average (70% of their mean size), and too low in 16. On the same structures the error was 0.30 eV (55%) in rev-vdW-DF2, 0.28 eV (51%) in RPBE. RPBE has no dispersion term, so can put a state that dispersion binds, as it does a large adsorbed molecule, far too high. The methods' agreement is therefore also counted without it."}], "members": [{"member": "(001)-2×1, at the two atoms of one dimer (Ge–Si₂H₅ and Ge–H)", "note": "Its own record lists a doubt.", "r²SCAN+rVV10": 2.25, "HSE06-D3(BJ)": 2.29, "rev-vdW-DF2": 2.06, "RPBE": 2.17}, {"member": "(110), at two bonded surface atoms (Ge–Si₂H₅ and Ge–H)", "note": "Its own record lists a doubt.", "r²SCAN+rVV10": 2.19, "HSE06-D3(BJ)": 2.23, "rev-vdW-DF2": 1.96, "RPBE": 2.03}], "agreement": {"margin": 0.03, "all methods but RPBE": {"on_each_member's_sign": {"agree": 2, "disagree": 0}, "on_each_pair's_order": {"agree": 1, "disagree": 0}}, "all methods": {"on_each_member's_sign": {"agree": 2, "disagree": 0}, "on_each_pair's_order": {"agree": 1, "disagree": 0}}, "HSE06-D3(BJ) against r²SCAN+rVV10": {"on_each_member's_sign": {"agree": 2, "disagree": 0}, "on_each_pair's_order": {"agree": 1, "disagree": 0}, "mean_difference": 0.04, "mean_absolute_difference_as_percent_of_the_mean_size": 1.8, "mean_absolute_difference_in_changes_between_members_as_percent_of_their_mean_size": 0.0}, "rev-vdW-DF2 against r²SCAN+rVV10": {"on_each_member's_sign": {"agree": 2, "disagree": 0}, "on_each_pair's_order": {"agree": 1, "disagree": 0}, "mean_difference": -0.21, "mean_absolute_difference_as_percent_of_the_mean_size": 9.5, "mean_absolute_difference_in_changes_between_members_as_percent_of_their_mean_size": 66.7}, "RPBE against r²SCAN+rVV10": {"on_each_member's_sign": {"agree": 2, "disagree": 0}, "on_each_pair's_order": {"agree": 1, "disagree": 0}, "mean_difference": -0.12, "mean_absolute_difference_as_percent_of_the_mean_size": 5.4, "mean_absolute_difference_in_changes_between_members_as_percent_of_their_mean_size": 133.3}}}, {"quantity": "the largest rise on the whole way from the reactants to the products, any desorption included, in eV", "methods_and_checks": [{"for": ["(001)-2×1, at the two atoms of one dimer (Ge–Si₂H₅ and Ge–H)"], "about": "Plane-wave PAW DFT on slabs in the DFT code, with no zero-point terms. A learned potential proposed the structures, r²SCAN+rVV10 converged them, and any other method is a single point on those. This sort of step hasn't been checked against measurements. Where 17 of our saddles' energies from the gas were set against experiments, mostly for small molecules on silicon and metals, r²SCAN+rVV10 was off by 0.38 eV on average (70% of their mean size), and too low in 16. On the same structures the error was 0.30 eV (55%) in rev-vdW-DF2, 0.28 eV (51%) in RPBE. RPBE has no dispersion term, so can put a state that dispersion binds, as it does a large adsorbed molecule, far too high. The methods' agreement is therefore also counted without it. A value “on a cluster” is a hybrid's on the slab, corrected to the named method on a cluster that is cut from it, and so isn't independent of that hybrid's."}, {"for": ["(110), at two bonded surface atoms (Ge–Si₂H₅ and Ge–H)"], "about": "Plane-wave PAW DFT on slabs in the DFT code, with no zero-point terms. A learned potential proposed the structures, r²SCAN+rVV10 converged them, and any other method is a single point on those. This sort of step hasn't been checked against measurements. Where 17 of our saddles' energies from the gas were set against experiments, mostly for small molecules on silicon and metals, r²SCAN+rVV10 was off by 0.38 eV on average (70% of their mean size), and too low in 16. On the same structures the error was 0.30 eV (55%) in rev-vdW-DF2, 0.28 eV (51%) in RPBE. RPBE has no dispersion term, so can put a state that dispersion binds, as it does a large adsorbed molecule, far too high. The methods' agreement is therefore also counted without it."}], "members": [{"member": "(001)-2×1, at the two atoms of one dimer (Ge–Si₂H₅ and Ge–H)", "note": "Its own record lists a doubt.", "r²SCAN+rVV10": 2.25, "HSE06-D3(BJ)": 2.29, "rev-vdW-DF2": 2.06, "RPBE": 2.17}, {"member": "(110), at two bonded surface atoms (Ge–Si₂H₅ and Ge–H)", "note": "Its own record lists a doubt.", "r²SCAN+rVV10": 2.19, "HSE06-D3(BJ)": 2.23, "rev-vdW-DF2": 1.96, "RPBE": 2.03}], "agreement": {"margin": 0.03, "all methods but RPBE": {"on_each_member's_sign": {"agree": 2, "disagree": 0}, "on_each_pair's_order": {"agree": 1, "disagree": 0}}, "all methods": {"on_each_member's_sign": {"agree": 2, "disagree": 0}, "on_each_pair's_order": {"agree": 1, "disagree": 0}}, "HSE06-D3(BJ) against r²SCAN+rVV10": {"on_each_member's_sign": {"agree": 2, "disagree": 0}, "on_each_pair's_order": {"agree": 1, "disagree": 0}, "mean_difference": 0.04, "mean_absolute_difference_as_percent_of_the_mean_size": 1.8, "mean_absolute_difference_in_changes_between_members_as_percent_of_their_mean_size": 0.0}, "rev-vdW-DF2 against r²SCAN+rVV10": {"on_each_member's_sign": {"agree": 2, "disagree": 0}, "on_each_pair's_order": {"agree": 1, "disagree": 0}, "mean_difference": -0.21, "mean_absolute_difference_as_percent_of_the_mean_size": 9.5, "mean_absolute_difference_in_changes_between_members_as_percent_of_their_mean_size": 66.7}, "RPBE against r²SCAN+rVV10": {"on_each_member's_sign": {"agree": 2, "disagree": 0}, "on_each_pair's_order": {"agree": 1, "disagree": 0}, "mean_difference": -0.12, "mean_absolute_difference_as_percent_of_the_mean_size": 5.4, "mean_absolute_difference_in_changes_between_members_as_percent_of_their_mean_size": 133.3}}}, {"quantity": "the reaction energy, in eV", "methods_and_checks": [{"for": ["(001)-2×1, at the two atoms of one dimer (Ge–Si₂H₅ and Ge–H)"], "about": "Plane-wave PAW DFT on slabs in the DFT code, with no zero-point terms. A learned potential proposed the structures, r²SCAN+rVV10 converged them, and any other method is a single point on those. This sort of step hasn't been checked against measurements. Where 17 of our saddles' energies from the gas were set against experiments, mostly for small molecules on silicon and metals, r²SCAN+rVV10 was off by 0.38 eV on average (70% of their mean size), and too low in 16. On the same structures the error was 0.30 eV (55%) in rev-vdW-DF2, 0.28 eV (51%) in RPBE. RPBE has no dispersion term, so can put a state that dispersion binds, as it does a large adsorbed molecule, far too high. The methods' agreement is therefore also counted without it. A value “on a cluster” is a hybrid's on the slab, corrected to the named method on a cluster that is cut from it, and so isn't independent of that hybrid's."}, {"for": ["(110), at two bonded surface atoms (Ge–Si₂H₅ and Ge–H)"], "about": "Plane-wave PAW DFT on slabs in the DFT code, with no zero-point terms. A learned potential proposed the structures, r²SCAN+rVV10 converged them, and any other method is a single point on those. This sort of step hasn't been checked against measurements. Where 17 of our saddles' energies from the gas were set against experiments, mostly for small molecules on silicon and metals, r²SCAN+rVV10 was off by 0.38 eV on average (70% of their mean size), and too low in 16. On the same structures the error was 0.30 eV (55%) in rev-vdW-DF2, 0.28 eV (51%) in RPBE. RPBE has no dispersion term, so can put a state that dispersion binds, as it does a large adsorbed molecule, far too high. The methods' agreement is therefore also counted without it."}], "members": [{"member": "(001)-2×1, at the two atoms of one dimer (Ge–Si₂H₅ and Ge–H)", "note": "Its own record lists a doubt.", "r²SCAN+rVV10": 1.19, "CCSD(T) on a cluster": 1.22, "HSE06-D3(BJ)": 1.33, "rev-vdW-DF2": 1.1, "RPBE": 0.92, "ωB97M-V on a cluster": 1.29}, {"member": "(110), at two bonded surface atoms (Ge–Si₂H₅ and Ge–H)", "note": "Its own record lists a doubt.", "r²SCAN+rVV10": 1.59, "HSE06-D3(BJ)": 1.76, "rev-vdW-DF2": 1.5, "RPBE": 1.21}], "agreement": {"margin": 0.03, "all methods but CCSD(T) on a cluster and RPBE and ωB97M-V on a cluster": {"on_each_member's_sign": {"agree": 2, "disagree": 0}, "on_each_pair's_order": {"agree": 1, "disagree": 0}}, "all methods": {"on_each_member's_sign": {"agree": 2, "disagree": 0}, "on_each_pair's_order": {"agree": 1, "disagree": 0}}, "HSE06-D3(BJ) against r²SCAN+rVV10": {"on_each_member's_sign": {"agree": 2, "disagree": 0}, "on_each_pair's_order": {"agree": 1, "disagree": 0}, "mean_difference": 0.155, "mean_absolute_difference_as_percent_of_the_mean_size": 11.2, "mean_absolute_difference_in_changes_between_members_as_percent_of_their_mean_size": 7.5}, "rev-vdW-DF2 against r²SCAN+rVV10": {"on_each_member's_sign": {"agree": 2, "disagree": 0}, "on_each_pair's_order": {"agree": 1, "disagree": 0}, "mean_difference": -0.09, "mean_absolute_difference_as_percent_of_the_mean_size": 6.5, "mean_absolute_difference_in_changes_between_members_as_percent_of_their_mean_size": 0.0}, "RPBE against r²SCAN+rVV10": {"on_each_member's_sign": {"agree": 2, "disagree": 0}, "on_each_pair's_order": {"agree": 1, "disagree": 0}, "mean_difference": -0.325, "mean_absolute_difference_as_percent_of_the_mean_size": 23.4, "mean_absolute_difference_in_changes_between_members_as_percent_of_their_mean_size": 27.5}}}]}